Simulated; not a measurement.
{"material": "amorphous Ge₂₈Sb₁₃Te₅₃Se₆", "family": "selector and phase-change alloys", "design": {"base": "Te", "second": "Se", "second_percent": 6, "third": "Sb", "third_percent": 13, "fourth": "Ge", "fourth_percent": 28}, "nominal_atomic_percent": {"Ge": 28.0, "Sb": 13.0, "Se": 6.0, "Te": 53.0}, "method": "One cell of this glass, which learned potentials quenched from the melt and DFT then relaxed. One cell's values scatter about the glass's. The melts were cooled under a load, which was chosen to bring six trial glasses near their measured densities. So fast a quench leaves more disorder than a real glass has, and the composition may really crystallise or unmix. VASP then calculated the cells in r²SCAN+rVV10 at one k-point, without spin. A cell counts as relaxed if no force is over 0.15 eV/Å. A learned potential proposes how the ions follow a strain or a field, and directions in which it slides are pinned. That can leave one cell's modulus a fifth too high. The moduli are Voigt's averages, an upper bound. Neighbours are counted within 0.4 Å of the sum of their covalent radii but not across four-membered rings, and their means are over the atoms. The mean bond length averages each kind of bond's median. The formation energy is from the elements' crystals and molecules, whose runs had their own cutoff and k-meshes, with no correction. The electrons' responses are plain r²SCAN's. The spectrum is of independent electrons on a finer mesh, with the empty bands raised by HSE06's shift. Tauc's line is fitted where α is 100,000 to 400,000 per cm. The index is at 1550 nm, from that spectrum alone. The index leaves out the defects' absorption, below the Tauc gap or under 0.25 eV in r²SCAN. A nearly gapless cell's index can be a fifth from the others'.", "check_against_measurements": {"summary": "Against measurements on chalcogenide films and glasses, this method's mean error, and its root-mean-square error in a change, were: density 3% low and 4% (32 cases, and 1 with no value); Young's modulus 14% low and 20% (32 cases); index 7% high and 11% (18 cases); dielectric constant κ 4% high and 24% (8 cases, and 2 with no value); Tauc gap 22% low and 29% (27 cases). Over amorphous materials of all sorts, they were 1% high and 2% for 50 bond lengths, and 1% high and 13% for 53 coordination numbers. Between like materials the Tauc gap did no better than predicting no change. There were too few cases to judge dielectric constant κ. No formation energy or thermal conductivity was compared.", "properties": {"density": {"bar": "met", "least_change_taken_as_resolved": "10%"}, "Young's modulus": {"bar": "missed, with an error in a change of 20%, against a bar of 13% and 44% for predicting no change", "least_change_taken_as_resolved": "22%"}, "refractive index": {"bar": "missed, with an error in a change of 11%, against a bar of 3.5% and 22% for predicting no change", "least_change_taken_as_resolved": "13%"}, "mean bond length": {"bar": "missed, with an error in a change of 2.7% among films, against a bar of 2% and 22% for predicting no change", "least_change_taken_as_resolved": "4%"}, "mean coordination number": {"bar": "missed, with an error in a change of 13% (15% among films), against a bar of 10% and 69% for predicting no change", "least_change_taken_as_resolved": "17%"}}, "failed": {"Tauc gap, between like materials": "an error in a change of 29%, against a bar of 9% and 24% for predicting no change"}}, "atoms_in_the_cell": {"Ge": 27, "Sb": 12, "Se": 6, "Te": 51}, "density_g_per_cm3": 5.362, "youngs_modulus_gpa": 21.7, "mean_coordination": 2.792, "mean_bond_length_angstrom": 2.699, "formation_energy_ev_per_atom": 0.019, "bulk_modulus_gpa": 17.925, "shear_modulus_gpa": 8.358, "failures": [], "structure_from_the_learned_potential": {"cubic_cell_side_angstrom": 14.65, "positions_angstrom": {"Ge": [[0.095, 6.335, 12.939], [6.085, 9.914, 2.098], [1.064, 11.177, 10.376], [11.289, 7.041, 3.862], [0.688, 6.841, 2.979], [1.682, 9.993, 12.475], [10.031, 3.074, 4.34], [4.724, 1.526, 10.932], [12.409, 5.253, 10.342], [13.493, 4.603, 1.372], [11.768, 12.355, 2.103], [8.879, 11.097, 14.475], [12.83, 5.384, 5.057], [6.305, 0.931, 0.133], [8.798, 6.613, 11.346], [8.416, 9.913, 10.493], [8.03, 2.728, 5.791], [10.002, 1.05, 2.896], [11.373, 8.581, 7.59], [1.47, 3.614, 10.849], [3.573, 1.36, 2.065], [4.759, 10.397, 4.992], [12.064, 11.828, 9.903], [3.29, 3.094, 7.665], [14.254, 0.348, 3.619], [12.457, 1.021, 9.775], [9.744, 9.797, 12.582]], "Sb": [[14.186, 11.404, 6.001], [5.581, 5.383, 5.576], [6.293, 4.655, 1.453], [4.14, 13.179, 13.003], [1.063, 0.199, 7.601], [8.394, 9.231, 4.977], [10.518, 1.621, 12.475], [0.015, 14.2, 13.675], [2.862, 6.925, 1.176], [5.085, 11.12, 8.648], [11.644, 13.569, 14.335], [7.811, 1.709, 9.117]], "Se": [[0.089, 4.565, 3.726], [7.129, 7.92, 10.296], [10.666, 6.926, 9.872], [13.272, 7.097, 1.713], [4.693, 13.936, 0.945], [8.975, 13.447, 14.522]], "Te": [[6.044, 8.629, 6.456], [8.847, 0.481, 6.814], [1.916, 0.671, 4.968], [0.77, 8.261, 5.225], [3.198, 5.676, 6.952], [13.399, 1.921, 12.359], [14.099, 6.583, 7.005], [1.364, 4.695, 14.559], [7.524, 7.818, 2.658], [1.043, 6.315, 10.548], [3.56, 9.599, 2.8], [14.211, 9.889, 8.708], [13.122, 13.951, 6.911], [5.562, 6.757, 14.423], [7.741, 4.344, 7.848], [6.84, 11.833, 11.004], [8.826, 3.85, 14.046], [11.71, 1.505, 1.02], [2.017, 11.822, 14.312], [0.967, 1.264, 1.368], [5.264, 0.379, 8.654], [3.878, 5.008, 3.076], [3.621, 8.768, 9.344], [6.307, 10.637, 14.279], [6.895, 0.608, 12.243], [14.27, 12.245, 2.919], [3.108, 11.62, 6.448], [9.625, 6.92, 6.174], [12.133, 10.667, 12.383], [10.42, 13.448, 4.075], [5.502, 2.525, 5.153], [10.373, 10.129, 1.813], [12.305, 5.545, 13.038], [7.526, 4.37, 11.715], [4.166, 4.002, 10.184], [9.676, 10.636, 8.343], [7.448, 1.339, 2.473], [14.295, 13.291, 10.883], [11.716, 10.263, 5.38], [4.018, 8.966, 12.034], [2.622, 0.875, 12.385], [0.2, 8.655, 14.138], [6.637, 11.819, 3.839], [10.154, 4.933, 2.56], [10.653, 3.112, 10.024], [3.148, 12.712, 9.937], [11.915, 3.181, 6.119], [4.598, 2.933, 14.578], [9.388, 7.509, 13.724], [10.377, 14.05, 10.46], [0.503, 2.991, 8.3]]}}, "structure_relaxed_by_dft": {"cubic_cell_side_angstrom": 14.769, "positions_angstrom": {"Ge": [[0.157, 6.361, 12.922], [6.096, 10.092, 2.126], [1.172, 11.162, 10.363], [11.301, 7.122, 3.828], [0.649, 6.875, 3.015], [1.852, 10.053, 12.503], [9.949, 3.131, 4.355], [4.838, 1.585, 11.286], [12.569, 5.314, 10.38], [13.539, 4.774, 1.326], [11.867, 12.459, 2.173], [8.924, 11.297, 14.524], [12.802, 5.456, 5.029], [6.189, 0.938, 0.216], [8.89, 6.63, 11.414], [8.49, 9.936, 10.584], [7.97, 2.732, 5.841], [10.026, 1.081, 2.902], [11.503, 8.736, 7.548], [1.651, 3.645, 10.946], [3.467, 1.409, 2.087], [4.721, 10.526, 5.066], [12.239, 11.746, 10.164], [3.531, 3.146, 7.869], [14.307, 0.224, 3.807], [12.893, 0.864, 9.845], [9.751, 9.842, 12.708]], "Sb": [[14.363, 11.358, 5.948], [5.494, 5.469, 5.578], [6.124, 4.806, 1.469], [4.13, 13.277, 13.121], [1.322, 0.08, 7.534], [8.363, 9.311, 5.082], [10.737, 1.603, 12.455], [0.082, 14.431, 13.973], [2.816, 7.129, 1.116], [5.094, 11.405, 8.724], [11.897, 13.755, 14.59], [7.98, 1.673, 9.219]], "Se": [[14.739, 4.613, 3.749], [7.223, 7.924, 10.293], [10.717, 6.9, 9.929], [13.319, 7.233, 1.782], [4.533, 14.095, 0.995], [9.147, 13.646, 14.35]], "Te": [[5.991, 8.733, 6.54], [8.802, 0.459, 6.821], [1.971, 0.743, 4.87], [0.813, 8.236, 5.316], [3.13, 5.662, 6.986], [13.609, 1.924, 12.466], [14.033, 6.672, 7.036], [1.36, 4.806, 14.706], [7.504, 7.948, 2.731], [1.127, 6.329, 10.531], [3.543, 9.782, 2.843], [14.081, 9.961, 8.793], [13.469, 14.007, 6.896], [5.45, 6.865, 14.491], [7.826, 4.287, 7.947], [6.892, 11.864, 11.104], [9.344, 3.678, 13.988], [11.777, 1.59, 1.074], [2.087, 11.816, 14.423], [0.791, 1.399, 1.503], [5.403, 0.431, 8.945], [3.801, 5.184, 3.097], [3.501, 9.089, 9.304], [6.344, 10.789, 14.395], [6.98, 0.367, 12.601], [14.392, 12.22, 2.972], [3.003, 11.681, 6.531], [9.693, 7.042, 6.278], [12.223, 10.497, 12.494], [10.619, 13.663, 4.133], [5.425, 2.628, 5.183], [10.346, 10.321, 1.796], [12.484, 5.6, 13.079], [7.707, 4.358, 11.888], [4.312, 4.092, 10.401], [9.857, 10.737, 8.508], [7.456, 1.404, 2.432], [14.384, 13.161, 11.126], [11.822, 10.341, 5.38], [4.133, 8.92, 11.965], [2.56, 0.871, 12.541], [0.329, 8.691, 14.118], [6.606, 11.971, 3.92], [10.067, 5.037, 2.612], [10.99, 2.989, 9.996], [3.141, 12.939, 10.088], [11.884, 3.253, 6.097], [4.546, 2.984, 14.691], [9.316, 7.549, 13.813], [10.718, 13.983, 10.331], [0.733, 2.819, 8.386]]}}, "run_times": ["melt and quench on a learned NEP in LAMMPS, and an anneal on PET-MAD-S 1.6, 6 runs (96 to 104 atoms): 714 to 967 s each on 4 vCPUs (Intel Xeon).", "r²SCAN+rVV10 relaxation in VASP, 5 runs (96 to 104 atoms): 470 to 1,080 s each on 16 vCPUs (AMD EPYC, Intel Xeon).", "r²SCAN response to a field in VASP, with no result, 2 runs: 61 to 4,702 s each on 16 vCPUs (Intel Xeon).", "r²SCAN+rVV10 elastic constants in VASP, 5 runs (96 to 104 atoms): 751 to 1,407 s each on 16 vCPUs (Intel Xeon).", "HSE06 levels in VASP, 3 runs (96 to 104 atoms): 203 to 244 s each on 16 vCPUs (AMD EPYC, Intel Xeon).", "r²SCAN optical spectrum in VASP, 3 runs (96 to 104 atoms): 521 to 860 s each on 16 vCPUs (AMD EPYC, Intel Xeon).", "r²SCAN response to a field in VASP (96 atoms): 3,188 s on 16 vCPUs (AMD EPYC).", "r²SCAN+rVV10 force constants in VASP (96 atoms): 659 s on 16 vCPUs (AMD EPYC)."]}